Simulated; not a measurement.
{"material": "amorphous SiO₂/largely crystalline HfO₂ with an oxide layer of 50% Dy and 50% La", "family": "dipole layers between amorphous silica and largely crystalline hafnia", "design": {"dopant": "La", "codopant": "Dy", "share": 50}, "added_cations_1e14_per_cm2": {"Dy": 3.63, "La": 3.63}, "method": "Learned potentials made this structure. NEP89 quenched the two films, and PET-MAD relaxed them, and then, with every mass set to 25 u, melted the middle of the stack at 5000 K, held it at 3200 K for 4.5 ps, cooled it to 1400 K in 9 ps and then to 100 K, and relaxed it. r²SCAN in our DFT code at 500 eV (PAW, Γ point, dipole correction) then relaxed it for up to 12 steps, towards 0.12 eV/Å. Atoms tagged 0 stayed where the potentials put them, and those tagged 2 moved as one body. The undoped stacks' and crystalline oxides' values were calculated beforehand in our DFT code, with the same PAW files. A threshold shift is the vacuum step of a blank, which is the same stack with a layer of HfO₂, less this stack's. The learned potential is poor for open 4f shells, so it melted Y in place of Dy, and only the DFT relaxation tells the two apart. There Dy is trivalent, with its 4f electrons held in the core, so their levels are left out of the gap.", "check_against_measurements": "This method missed its check: for six elements, differences between mean shifts were 0.32 V off, where 0.25 was allowed and predicting no change gives 0.44. That supports a large change's direction, and not its size. The other quantities are unchecked. Measured with Dy alone, in other stacks: about −0.25 V from a 1 nm cap, of which an unknown share reached the interface (Van Elshocht et al., Journal of Vacuum Science and Technology B 27, 209, 2009).", "limits": "There is no silicon channel, gate metal or fixed charge, and the layer was put at the interface by hand. The potentials have no explicit long-range electrostatics. PET-MAD's energies favour large dipoles more than r²SCAN's do, so it probably exaggerates differences between layers. The slab's free faces can set its gap. The melt's height is fixed by an assumed volume for each oxide, which the added thickness mostly repeats.", "note": "This is one small glass. Its step scatters from glass to glass by 0.6 to 1.2 V, depending on the layer, so only the mean of many is a prediction. A state's shares are as our DFT code divides it among the atoms, and another division would give other shares.", "caution": "Some of these results are doubtful; see the notes after them.", "zero_of_the_shifts": "The blank only adds HfO₂ to HfO₂, which should shift nothing, yet its vacuum step lies 0.26 ± 0.05 V from that of the stack with no layer, for an unknown cause. So the zero of these shifts is unsure by about that much, and those from the blank were mostly more negative than the measured ones.", "threshold_shift_of_all_cells_V": {"mean": -0.479, "standard_error": 0.073, "cells": 128, "mean_from_the_stack_with_no_layer": -0.215}, "r2SCAN": {"vacuum_step_hafnia_less_silica_eV": 0.473, "slab_gap_eV": 3.381, "highest_filled_state_shares": {"O": 0.95, "Si": 0.0, "Hf": 0.05, "Dy": 0.0, "La": 0.0}, "lowest_empty_state_shares": {"O": 0.7, "Si": 0.24, "Hf": 0.0, "Dy": 0.06, "La": 0.0}, "threshold_shift_V": -2.334, "largest_force_left_eV_per_angstrom": 0.072, "dopants": {"Dy": {"effective_coordination_number": 5.19, "oxygen_bond_angstrom": 2.251, "share_of_its_oxygens_on_Si": 0.59, "share_of_its_oxygens_on_Hf": 0.41}, "La": {"effective_coordination_number": 5.72, "oxygen_bond_angstrom": 2.455, "share_of_its_oxygens_on_Si": 0.33, "share_of_its_oxygens_on_Hf": 0.71}}, "Si_O_Si_bridges": 41, "oxygens_on_one_Si": 14, "O_O_bonds": 0}, "structure_from_the_learned_potentials": {"cell_angstrom": [10.5, 10.5, 29.0], "elements": "O O O O Si O Si O O O O O Si O O Si Si Si O Si Si O O O Si O Si O O Si O O O Si O O O O O Si Si O O Si O O O O O Si Si O O O O O O Si Si O Si O O O Si Si O O Si O O Si O Hf Hf O O O O O O O O O O O O Hf O O Hf Hf O O O Hf Hf O O Hf O Hf Hf O Hf Hf Hf Hf O O Hf O Hf O O O O O O O O O O Hf O O O O Hf Hf Hf Hf O O O O Hf O Hf O O Hf O O O O O O Dy O La O La Dy La O O O Dy O O O Dy La", "tags": "01001111001000010100011011110001001000001110110010001011111100011010110121211222221112211222122211121112112111222212111121112122211212222221211111111111111111111111", "positions_angstrom": [[7.958, 3.794, 7.492], [5.939, 8.459, 9.94], [5.118, 6.359, 5.192], [9.864, 5.05, 5.942], [2.925, 9.652, 9.433], [0.884, 2.846, 9.667], [3.537, 5.076, 10.277], [6.144, 2.166, 11.468], [9.252, 0.925, 7.644], [0.346, 1.408, 5.511], [4.449, 6.326, 9.856], [6.62, 9.999, 7.506], [1.799, 3.466, 8.455], [5.679, 4.941, 7.281], [5.818, 0.955, 5.333], [0.794, 6.381, 11.335], [1.825, 1.175, 6.188], [5.175, 2.23, 15.455], [1.164, 7.209, 6.399], [4.845, 2.131, 5.884], [5.746, 4.946, 5.648], [6.423, 3.818, 9.556], [8.709, 2.622, 11.119], [1.703, 10.051, 6.194], [0.924, 1.355, 10.478], [4.571, 3.526, 14.653], [4.675, 7.718, 10.713], [6.949, 4.824, 11.796], [5.318, 7.782, 7.522], [0.31, 5.913, 6.973], [3.46, 8.271, 5.847], [4.104, 1.416, 16.334], [8.858, 8.914, 8.673], [5.643, 9.071, 8.455], [3.307, 8.615, 10.64], [2.117, 8.838, 8.273], [7.311, 4.863, 5.184], [4.976, 3.59, 5.132], [1.847, 2.175, 7.476], [2.095, 8.552, 6.674], [9.426, 7.512, 9.33], [8.155, 0.487, 15.139], [7.672, 0.519, 9.894], [9.296, 1.217, 6.014], [0.098, 6.852, 15.576], [3.19, 4.035, 9.088], [4.357, 10.012, 8.773], [9.771, 6.56, 7.999], [8.32, 6.785, 10.249], [6.4, 3.652, 7.965], [5.002, 7.804, 5.922], [8.697, 2.614, 5.438], [0.328, 7.52, 10.243], [8.28, 0.032, 5.465], [10.235, 0.357, 9.954], [6.594, 9.184, 13.713], [2.29, 5.703, 11.099], [8.978, 0.044, 8.999], [7.628, 1.463, 11.241], [10.328, 5.129, 11.32], [6.719, 10.214, 5.869], [3.318, 1.574, 5.61], [5.481, 2.404, 7.394], [7.9, 0.668, 12.635], [7.059, 0.192, 13.996], [8.514, 4.124, 5.996], [2.249, 0.508, 9.961], [6.064, 8.851, 5.244], [5.945, 3.739, 11.168], [2.747, 9.575, 15.052], [1.253, 4.799, 7.706], [0.025, 6.197, 14.095], [6.371, 2.356, 22.044], [8.77, 8.942, 19.754], [7.836, 2.354, 23.437], [8.357, 8.496, 16.208], [6.277, 3.069, 16.351], [1.118, 5.857, 22.047], [1.118, 9.361, 22.044], [1.121, 2.36, 22.054], [9.094, 9.37, 21.846], [3.882, 7.61, 23.803], [5.995, 0.72, 20.146], [1.485, 6.028, 18.685], [10.49, 3.97, 20.216], [6.688, 4.102, 23.866], [3.845, 9.371, 21.848], [10.14, 5.779, 19.375], [2.44, 4.937, 16.223], [3.88, 4.108, 23.814], [5.258, 7.605, 22.338], [7.841, 5.854, 23.436], [7.659, 3.798, 19.27], [1.443, 7.609, 23.856], [9.096, 2.358, 21.855], [5.252, 0.607, 22.336], [0.817, 3.842, 16.41], [6.582, 6.57, 14.783], [5.797, 1.162, 14.356], [0.002, 0.61, 22.339], [2.405, 9.89, 17.842], [8.328, 6.665, 15.888], [1.478, 9.298, 19.536], [6.694, 7.605, 23.862], [3.437, 5.796, 19.745], [8.919, 10.29, 16.934], [7.841, 9.358, 23.433], [1.453, 2.596, 19.754], [1.614, 2.393, 15.112], [7.15, 5.497, 17.177], [2.59, 5.857, 23.433], [6.368, 9.356, 22.048], [2.589, 2.358, 23.441], [9.128, 4.109, 23.81], [8.205, 1.583, 17.933], [1.437, 0.607, 23.865], [8.312, 6.853, 19.342], [2.754, 3.956, 19.872], [1.562, 0.634, 20.237], [2.966, 7.936, 19.481], [9.128, 0.606, 23.811], [0.069, 7.758, 20.252], [5.25, 4.511, 20.279], [6.494, 5.687, 19.294], [6.685, 0.607, 23.862], [9.381, 3.152, 15.753], [3.879, 0.61, 23.81], [1.44, 4.111, 23.868], [0.006, 7.61, 22.334], [7.666, 1.774, 19.98], [8.063, 3.483, 17.236], [0.004, 4.106, 22.342], [7.46, 9.515, 18.425], [9.095, 5.86, 21.85], [9.133, 7.611, 23.803], [3.848, 5.855, 21.85], [2.59, 9.362, 23.431], [3.846, 2.362, 21.856], [5.253, 4.103, 22.341], [8.927, 6.349, 13.837], [6.369, 5.853, 22.051], [2.21, 0.572, 16.192], [5.539, 7.359, 20.122], [10.206, 9.341, 18.362], [0.152, 0.272, 15.981], [1.201, 2.46, 17.806], [9.724, 4.947, 17.536], [0.882, 6.926, 12.884], [4.592, 8.447, 14.524], [3.675, 6.472, 14.628], [5.039, 9.24, 18.753], [0.906, 1.595, 12.041], [2.316, 7.353, 16.708], [5.122, 5.363, 16.046], [10.126, 1.723, 14.012], [9.147, 0.5, 20.177], [0.505, 4.656, 14.214], [5.065, 7.42, 12.227], [8.72, 4.533, 10.206], [4.659, 5.764, 18.154], [4.62, 8.135, 16.684], [4.379, 4.168, 11.374], [7.161, 6.943, 12.655], [2.793, 4.518, 13.726]]}, "structure_after_r2SCAN": {"cell_angstrom": [10.5, 10.5, 29.0], "elements": "O O O O Si O Si O O O O O Si O O Si Si Si O Si Si O O O Si O Si O O Si O O O Si O O O O O Si Si O O Si O O O O O Si Si O O O O O O Si Si O Si O O O Si Si O O Si O O Si O Hf Hf O O O O O O O O O O O O Hf O O Hf Hf O O O Hf Hf O O Hf O Hf Hf O Hf Hf Hf Hf O O Hf O Hf O O O O O O O O O O Hf O O O O Hf Hf Hf Hf O O O O Hf O Hf O O Hf O O O O O O Dy O La O La Dy La O O O Dy O O O Dy La", "tags": "01001111001000010100011011110001001000001110110010001011111100011010110121211222221112211222122211121112112111222212111121112122211212222221211111111111111111111111", "positions_angstrom": [[7.958, 3.794, 7.492], [5.978, 8.447, 9.913], [5.118, 6.359, 5.192], [9.864, 5.05, 5.942], [2.949, 9.605, 9.444], [0.88, 2.822, 9.633], [3.609, 5.056, 10.186], [6.151, 2.071, 11.452], [9.252, 0.925, 7.644], [0.346, 1.408, 5.511], [4.54, 6.27, 9.719], [6.62, 9.999, 7.506], [1.799, 3.466, 8.455], [5.679, 4.941, 7.281], [5.818, 0.955, 5.333], [0.867, 6.346, 11.238], [1.825, 1.175, 6.188], [5.246, 1.806, 15.219], [1.164, 7.209, 6.399], [4.845, 2.131, 5.884], [5.746, 4.946, 5.648], [6.43, 3.741, 9.543], [8.733, 2.518, 11.115], [1.703, 10.051, 6.194], [0.966, 1.341, 10.437], [4.723, 3.064, 14.311], [4.743, 7.625, 10.648], [7.02, 4.683, 11.753], [5.318, 7.782, 7.522], [0.31, 5.913, 6.973], [3.46, 8.271, 5.847], [4.146, 1.097, 16.139], [8.858, 8.914, 8.673], [5.643, 9.071, 8.455], [3.369, 8.531, 10.6], [2.117, 8.838, 8.273], [7.311, 4.863, 5.184], [4.976, 3.59, 5.132], [1.847, 2.175, 7.476], [2.095, 8.552, 6.674], [9.425, 7.497, 9.335], [8.252, 0.08, 14.948], [7.658, 0.51, 9.811], [9.296, 1.217, 6.014], [0.254, 6.532, 15.468], [3.224, 3.992, 9.025], [4.357, 10.012, 8.773], [9.771, 6.56, 7.999], [8.34, 6.729, 10.245], [6.4, 3.652, 7.965], [5.002, 7.804, 5.922], [8.697, 2.614, 5.438], [0.335, 7.542, 10.226], [8.28, 0.032, 5.465], [10.246, 0.348, 9.959], [6.762, 8.798, 13.499], [2.357, 5.716, 10.934], [8.992, 0.032, 8.993], [7.629, 1.378, 11.203], [10.433, 5.077, 11.123], [6.719, 10.214, 5.869], [3.318, 1.574, 5.61], [5.481, 2.404, 7.394], [7.916, 0.424, 12.478], [7.151, -0.19, 13.822], [8.514, 4.124, 5.996], [2.267, 0.466, 9.931], [6.064, 8.851, 5.244], [5.969, 3.644, 11.153], [2.886, 9.229, 14.834], [1.253, 4.799, 7.706], [0.168, 5.944, 13.968], [6.748, 1.758, 21.706], [8.855, 8.35, 19.479], [8.212, 1.755, 23.098], [8.471, 8.081, 15.889], [6.384, 2.629, 16.064], [1.494, 5.258, 21.709], [1.495, 8.762, 21.706], [1.497, 1.761, 21.715], [9.47, 8.771, 21.508], [4.258, 7.012, 23.465], [6.036, 0.193, 19.822], [1.634, 5.292, 18.349], [10.748, 3.374, 19.884], [7.065, 3.503, 23.528], [4.222, 8.772, 21.509], [10.277, 5.192, 19.114], [2.666, 4.394, 15.922], [4.257, 3.51, 23.475], [5.634, 7.006, 21.999], [8.217, 5.255, 23.097], [7.941, 3.338, 18.964], [1.82, 7.01, 23.518], [9.473, 1.759, 21.516], [5.628, 0.008, 21.998], [0.973, 3.451, 16.23], [6.709, 6.182, 14.607], [5.817, 0.644, 14.198], [0.379, 0.011, 22.0], [2.545, 9.462, 17.656], [8.462, 6.236, 15.72], [1.573, 8.712, 19.245], [7.07, 7.006, 23.524], [3.597, 5.17, 19.462], [9.014, 9.809, 16.731], [8.217, 8.76, 23.094], [1.646, 2.013, 19.442], [1.701, 2.007, 14.863], [7.247, 4.991, 16.899], [2.967, 5.258, 23.094], [6.744, 8.757, 21.709], [2.965, 1.759, 23.103], [9.504, 3.51, 23.472], [8.24, 1.099, 17.605], [1.813, 0.008, 23.527], [8.478, 6.284, 19.032], [3.006, 3.31, 19.612], [1.363, 0.054, 19.951], [3.056, 7.31, 19.153], [9.504, 0.007, 23.473], [0.272, 7.131, 19.906], [5.527, 3.89, 19.932], [6.664, 5.156, 18.968], [7.062, 0.008, 23.524], [9.548, 2.713, 15.505], [4.255, 0.011, 23.471], [1.816, 3.512, 23.53], [0.382, 7.011, 21.996], [7.693, 1.273, 19.647], [8.184, 3.014, 16.94], [0.381, 3.507, 22.004], [7.549, 8.904, 18.132], [9.472, 5.261, 21.512], [9.509, 7.012, 23.465], [4.224, 5.256, 21.512], [2.966, 8.763, 23.093], [4.222, 1.763, 21.517], [5.629, 3.504, 22.003], [9.068, 6.027, 13.692], [6.746, 5.254, 21.713], [2.306, 0.166, 16.015], [5.772, 6.807, 19.829], [10.297, 8.8, 18.118], [0.255, -0.164, 15.79], [1.379, 1.945, 17.495], [9.823, 4.52, 17.211], [0.944, 6.809, 12.797], [4.68, 8.069, 14.346], [3.782, 6.079, 14.423], [5.152, 8.729, 18.552], [1.067, 1.636, 11.977], [2.531, 6.812, 16.522], [5.241, 4.886, 15.733], [10.212, 1.257, 13.883], [8.961, -0.118, 19.838], [0.631, 4.402, 14.048], [5.137, 7.207, 12.116], [8.736, 4.444, 10.206], [4.759, 5.241, 17.856], [4.755, 7.72, 16.472], [4.412, 4.114, 11.286], [7.291, 6.785, 12.59], [2.81, 3.948, 13.51]]}, "notes_on_the_results": {"known_limit": "Where our DFT code holds a lanthanide's 4f shell in the core, it uses pslibrary's PAW files with an added f projector. That projector was set by agreement with VASP, so a repeat in VASP isn't wholly independent. "}, "run_times": ["melt and quench of 2 cells with the learned potential PET-MAD, 64 runs (164 atoms): 2,774 to 5,912 s each on 4 vCPUs (AMD EPYC, Intel Xeon).", "r²SCAN relaxation in our DFT code, 128 runs (164 atoms): 111 to 2,070 s each on 16 vCPUs (AMD EPYC, Intel Xeon).", "HSE06 single point in our DFT code, 4 runs (164 atoms): 469 to 1,177 s each on 16 vCPUs (AMD EPYC, Intel Xeon)."]}